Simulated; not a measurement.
{"formula": "LiPd2Ge", "space_group": "Fm-3m", "property": "relaxed structure and ground state", "method": {"name": "optB86b-vdW", "program": "VASP 6.6.1", "in_general": "The crystal is relaxed with density functional theory in VASP, a plane-wave PAW code, using optB86b-vdW, a nonlocal van der Waals functional, with spin. DFT starts from a learned potential's guess (PET-MAD or PET-OMat) where that lies near the starting structure, and from the starting structure too where the guess goes far. A few collinear magnetic orders are tried wherever a moment survives, and the relaxation keeps the starting symmetry unless such an order lowers it. All this is at 0 K, for perfectly ordered crystals, without zero-point energy, spin–orbit coupling or a Hubbard U. VASP gives the energies, forces and stresses, and our own optimiser moves the atoms and the cell, with the stress corrected for the finite cutoff."}, "structure": {"cell": {"a": 6.033}, "sites": [["Li", "4a", 0, 0, 0], ["Pd", "8c", 0.25, 0.25, 0.25], ["Ge", "4b", 0.5, 0.5, 0.5]], "relaxed_in": "optB86b-vdW", "starting_structure": "a calculated one from the Materials Project", "before_relaxation": {"space_group": "Fm-3m", "cell": {"a": 6.024}, "sites": [["Li", "4a", 0, 0, 0], ["Pd", "8c", 0.25, 0.25, 0.25], ["Ge", "4b", 0.5, 0.5, 0.5]]}}, "values": {"volume_Å3_per_atom": 13.72, "density_g_per_cm3": 8.85, "formation_energy_eV_per_atom": -0.595, "band_gap_eV": 0.0, "magnetic_order": "none"}, "notes_on_the_results": {"notes": ["Relaxed LiPd₂Ge: space group Fm-3m, 4 atoms in the primitive cell, 13.72 Å³ per atom, 8.85 g/cm³", "Neighbours: Li has 8 Pd at 2.61 Å and 6 Ge at 3.02 Å. Pd has 4 Ge at 2.61 Å, 4 Li at 2.61 Å and 6 Pd at 3.02 Å. Ge has 8 Pd at 2.61 Å and 6 Li at 3.02 Å.", "Formation energy: −0.595 eV per atom, from bcc Li (space group Im-3m), fcc Pd (space group Fm-3m, ferromagnetic in optB86b-vdW, unlike the real metal) and Ge (space group Fd-3m).", "Magnetism: no moments. No lower state came from starting with parallel or opposed spins.", "Band gap (optB86b-vdW): none, so it is a metal. The density of states at the Fermi level, averaged over about 0.1 eV, is 0.44 per eV per atom."]}, "run_times": {"this_calculation": ["VASP, optB86b-vdW single point, 9 runs (light settings): from 14 s (4 atoms, 432 k-points) to 1.9 min (8 atoms, 256 k-points, spin-polarised) on 16 vCPUs, summing to 7.1 min.", "The learned potential PET-OMat, finite-difference Hessian to precondition DFT's relaxation, 2 runs (4 atoms): 9 to 10 s each on 4 vCPUs (Intel Xeon).", "VASP, optB86b-vdW relaxation, 2 runs (4 atoms, 3 steps): 64 s (7×7×7 k-mesh) and 3.0 min (2,000 k-points) on 16 vCPUs.", "VASP, optB86b-vdW single point with band energies (4 atoms, 9×9×9 k-mesh, bands at 83 k-points): 63 s on 16 vCPUs (AMD EPYC).", "Together these used 3.3 vCPU-hours."]}}